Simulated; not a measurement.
{"formula": "BOS", "space_group": "P1", "property": "relaxed structure and formation energy", "method": {"name": "r²SCAN+rVV10", "program": "dft", "known_error": "On crystals of molecules or chains in our tests, it missed measured formation enthalpies by 0.07 eV per atom and volumes by 3% on average. Its competing phases and elements may have used any of our builds. Put on one zero, their energies agreed within 0.13 meV per atom in nine of ten, but about one magnetic run in fifty ended in another state."}, "notes": ["The hull is built from a list of measured and predicted phases of these elements, in the same method. Most of those were relaxed by a learned potential and then loosely by DFT, which in a few left the potential's cell as it was.", "A label such as B1 counts that element's sites, in the structure's order.", "Our list of phases has no other structure of this formula, so none was compared.", "The gap in r²SCAN+rVV10 is typically 20 to 30% too narrow, by our tests."], "structure": {"cell": {"a": 4.813, "b": 4.679, "c": 4.582, "alpha": 97.97, "beta": 90.91, "gamma": 119.95}, "sites": [["B", "1a", 0, 0, 0], ["B", "1a", 0.4852, 0.9869, 0.0097], ["O", "1a", 0.3046, 0.1169, 0.1315], ["O", "1a", 0.7969, 0.1023, 0.1164], ["S", "1a", 0.2837, 0.6458, 0.6926], ["S", "1a", 0.8724, 0.684, 0.6637]], "relaxed_in": "r²SCAN+rVV10", "before_relaxation": {"source": "a calculated one from the Alexandria database", "space_group": "P1", "cell": {"a": 4.818, "b": 5.099, "c": 5.302, "alpha": 101.62, "beta": 91.53, "gamma": 116.48}, "sites": [["B", "1a", 0, 0, 0], ["B", "1a", 0.4832, 0.9815, 0.0128], ["O", "1a", 0.3005, 0.1082, 0.1223], ["O", "1a", 0.7937, 0.0951, 0.1085], ["S", "1a", 0.2913, 0.6584, 0.7321], ["S", "1a", 0.8884, 0.717, 0.691]]}}, "values": {"formation_energy_eV_per_atom": -1.498, "energy_above_hull_meV_per_atom": 87, "cohesive_energy_eV_per_atom": 5.57, "band_gap_eV": 1.33, "gap_is_direct": false, "least_direct_gap_eV": 2.48, "density_g_per_cm3": 2.22, "volume_Å3_per_atom": 14.68, "magnetic_order": "none", "dimensions_of_bonding": 1, "is_polar": true, "nearest_neighbours_Å": {"B–O": 1.37, "B–S": 1.83}, "neighbours": {"B1": "2 O at 1.37 and 1.38 Å (123° apart) and 1 S at 1.84 Å", "B2": "2 O at 1.37 Å (123° apart) and 1 S at 1.83 Å", "O1": "2 B at 1.37 and 1.38 Å (119° apart)", "O2": "2 B at 1.37 Å (127° apart)", "S1": "1 B at 1.83 Å and 1 S at 2.08 Å (B–S–S 94°)", "S2": "1 B at 1.84 Å and 1 S at 2.08 Å (B–S–S 94°)"}, "lowest_mixture_of_other_formulas": [{"formula": "B2O3", "space_group": "Cmc2_1", "share_of_atoms": 0.556, "formation_energy_eV_per_atom": -2.582, "structure_is_from": "the Materials Project"}, {"formula": "BS2", "space_group": "P2_1/c", "share_of_atoms": 0.333, "formation_energy_eV_per_atom": -0.449}, {"formula": "S", "share_of_atoms": 0.111}], "energy_above_that_mixture_meV_per_atom": 87}, "notes_on_the_results": {"notes": ["DFT reaches this structure both by itself and after a learned potential has taken the relaxation's first steps. No distortion of lower symmetry was looked for, except any that an order of spins or orbitals brings, so the crystal may be unstable against one.", "Through its 2 O and 1 S, each B shares corners with 2 B (B–O–B 119 to 127°).", "The strongest bonds, judged by their lengths, form chains, and the shortest contact between those is B–S at 3.18 Å.", "The formation energy is relative to α-rhombohedral B, O₂ molecules and orthorhombic S₈.", "No moments survive from a start with parallel spins.", "The band gap is indirect, from the zone-boundary point k = (0, 0.5, 0) to the zone-boundary point k = (0.5, 0, 0). The least direct gap lies at a point near k = (0.52, −0.26, 0.07). Here k is in the reciprocal axes of the conventional cell."]}, "run_times": {"relaxation_and_ground_state": ["The learned potential PET-MAD, first guess at the structure, which DFT may not use (6 atoms): 21 s on 4 vCPUs (AMD EPYC).", "r²SCAN+rVV10 single point, 2 runs (6 atoms, spin-polarised): 15 s (120 k-points) and 15 s (100 k-points) on 4 vCPUs (AMD EPYC).", "r²SCAN+rVV10 relaxation, 3 runs (6 atoms): from 12 s (120 k-points, 11 steps) to 20 s (448 k-points, 10 steps) on 16 vCPUs (AMD EPYC), summing to 46 s.", "r²SCAN+rVV10 relaxation, 2 runs (6 atoms): 12 s (60 k-points, 7 steps) and 13 s (72 k-points, 6 steps) on 4 vCPUs (AMD EPYC).", "r²SCAN+rVV10 single point with band energies (6 atoms, 5×5×5 k-mesh, bands at 364 k-points): 8 s on 16 vCPUs (AMD EPYC).", "r²SCAN+rVV10 single point with band energies, 3 runs (6 atoms, 5×5×5 k-mesh): from 8 s (bands at 15 k-points) to 13 s (bands at 119 k-points) on 4 vCPUs (AMD EPYC), summing to 31 s.", "Together these used 22 vCPU-minutes."]}}